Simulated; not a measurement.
{"formula": "TiPt6Al", "space_group": "P4/mmm", "property": "relaxed structure and formation energy", "method": {"name": "r²SCAN", "program": "our DFT code", "known_error": "On alloys and other crystals with few anions or none in our tests, it missed measured formation enthalpies by 0.05 eV per atom and volumes by 1.5% on average. Its competing phases and elements may have used any of our builds. Put on one zero, their energies agreed within 0.13 meV per atom in nine of ten, but about one magnetic run in fifty ended in another state."}, "notes": ["A learned potential took the relaxation's first steps, and DFT finished it. No distortion of lower symmetry was looked for, except any that an order of spins or orbitals brings, so the crystal may be unstable against one.", "The values with spin–orbit coupling rest on a further run, with no atom moved. All the others leave it out. In our tests on six compounds, our DFT code and VASP differed by 0.01 eV per atom on average in the coupling's effect on the formation energy.", "The hull is built from a list of measured and predicted phases of these elements, in the same method. Most of those were relaxed by a learned potential and then loosely by DFT, which in a few left the potential's cell as it was.", "In our tests the cohesive energies of 22 transition metals missed by 0.4 eV per atom on average, and a compound carries its elements' errors in proportion.", "The states at the Fermi level are averaged over about 0.1 eV.", "A label such as Pt1 counts that element's sites, in the structure's order.", "The formation energy is relative to ω-Ti (lower in r²SCAN than its usual form), fcc Pt and fcc Al.", "Our list of phases has no other structure of this formula, so none was compared."], "structure": {"cell": {"a": 3.907, "c": 7.798}, "sites": [["Ti", "1a", 0, 0, 0], ["Pt", "1c", 0.5, 0.5, 0], ["Pt", "1d", 0.5, 0.5, 0.5], ["Pt", "4i", 0, 0.5, 0.2481], ["Al", "1b", 0, 0, 0.5]], "relaxed_in": "r²SCAN", "before_relaxation": {"source": "a calculated one from the Alexandria database", "space_group": "P4/mmm", "cell": {"a": 3.935, "c": 7.853}, "sites": [["Ti", "1a", 0, 0, 0], ["Pt", "1c", 0.5, 0.5, 0], ["Pt", "1d", 0.5, 0.5, 0.5], ["Pt", "4i", 0, 0.5, 0.248], ["Al", "1b", 0, 0, 0.5]]}}, "values": {"formation_energy_eV_per_atom": -0.849, "energy_above_hull_meV_per_atom": 0, "cohesive_energy_eV_per_atom": 6.14, "band_gap_eV": 0.0, "states_at_fermi_level_per_eV_per_atom": 0.5, "unenhanced_sommerfeld_coefficient_mJ_per_K2_per_mol_of_atoms": 1.18, "density_g_per_cm3": 17.37, "volume_Å3_per_atom": 14.88, "magnetic_order": "none", "formation_energy_with_spin_orbit_eV_per_atom": -0.825, "band_gap_with_spin_orbit_eV": 0.0, "states_at_fermi_level_with_spin_orbit_per_eV_per_atom": 0.46, "dimensions_of_bonding": 3, "is_polar": false, "nearest_neighbours_Å": {"Pt–Pt": 2.75, "Ti–Pt": 2.75, "Pt–Al": 2.76}, "neighbours": {"Ti": "12 Pt (8 at 2.75 and 4 at 2.76 Å) [cuboctahedron]", "Pt1": "8 Pt at 2.75 Å and 4 Ti at 2.76 Å [cuboctahedron]", "Pt2": "4 Al at 2.76 Å and 8 Pt at 2.77 Å [cuboctahedron]", "Pt3": "2 Ti at 2.75 Å, 8 Pt (2 at 2.75, 4 at 2.76 and 2 at 2.77 Å) and 2 Al at 2.77 Å [cuboctahedron]", "Al": "12 Pt (4 at 2.76 and 8 at 2.77 Å) [cuboctahedron]"}, "shortest_distances_of_other_pairs_Å": {"Ti–Al": 3.9, "Ti–Ti": 3.91, "Al–Al": 3.91}, "lowest_mixture_of_other_formulas": [{"formula": "Ti2Pt9Al", "space_group": "P4/mmm", "share_of_atoms": 0.5, "formation_energy_eV_per_atom": -0.88, "structure_is_from": "Alexandria"}, {"formula": "TiPt9Al2", "space_group": "P4/mmm", "share_of_atoms": 0.5, "formation_energy_eV_per_atom": -0.812, "structure_is_from": "Alexandria"}], "energy_above_that_mixture_meV_per_atom": -3}, "notes_on_the_results": {"notes": ["The relaxed crystal is itself among the listed phases, one built by analogy with a form of TiNi₆Al.", "No lower state came from starting with parallel spins."]}, "run_times": {"relaxation_and_ground_state": ["The learned potential PET-MAD, first guess at the structure, which DFT may not use (8 atoms): 11 s on 4 vCPUs (Intel Xeon).", "Our DFT code, r²SCAN single point, 5 runs (8 atoms): from 7 s (294 k-points, light settings) to 14 s (810 k-points) on 4 vCPUs (AMD EPYC), summing to 52 s.", "Our DFT code, r²SCAN relaxation (8 atoms, 294 k-points, 5 steps): 15 s on 4 vCPUs (AMD EPYC).", "Our DFT code, r²SCAN single point with band energies (8 atoms, 384 k-points, bands at 186 k-points): 16 s on 4 vCPUs (AMD EPYC).", "Our DFT code, r²SCAN single point with density of states (8 atoms, 144 k-points, 1,152-point k-mesh for the density of states): 16 s on 4 vCPUs (AMD EPYC).", "Our DFT code, r²SCAN+SOC single point with density of states (8 atoms, 144 k-points, 1,152-point k-mesh for the density of states): 17 s on 16 vCPUs (AMD EPYC).", "Together these used 12 vCPU-minutes."]}}